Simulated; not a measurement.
{"formula": "K4V2O5Se2", "space_group": "C2/m", "property": "band gap", "method": {"name": "HSE06, without phonons or spin–orbit coupling, but for the values that name the coupling", "program": "dft", "known_error": "In our tests on 25 oxides of early transition metals to which it gave 2 to 4 eV, HSE06 missed the measured gap, mostly an edge of absorption, by 0.4 eV on average, and was usually too wide."}, "notes": ["Coordinates of k are in the reciprocal axes of the conventional cell."], "values": {"band_gap_eV": 2.25, "gap_type": "indirect", "valence_top_at": "zone-boundary point k = (0, 0, 0.5)", "conduction_bottom_at": "zone-boundary point k = (1, 0, 0)", "least_direct_gap_eV": 2.4, "least_direct_gap_at": "zone-boundary point k = (1, 0, 0)", "band_gap_with_spin_orbit_eV": 2.23}, "structure": {"cell": {"a": 12.492, "b": 6.171, "c": 7.712, "beta": 105.68}, "sites": [["K", "2a", 0, 0, 0], ["K", "2c", 0, 0, 0.5], ["K", "4i", 0.2848, 0, 0.3324], ["V", "4i", 0.3904, 0, 0.793], ["O", "2b", 0, 0.5, 0], ["O", "8j", 0.1001, 0.2781, 0.3244], ["Se", "4i", 0.2172, 0, 0.8428]], "relaxed_in": "r²SCAN", "starting_structure": "a calculated one, made by putting other elements into a structure from the Materials Project or the Crystallography Open Database and relaxing it with the learned potential PET-OMat"}, "ground_state": {"method": "r²SCAN", "program": "dft", "energy_above_hull_meV_per_atom": 12, "band_gap_eV": 1.55, "magnetic_order": "none"}, "notes_on_the_results": {"notes": ["The gap with spin–orbit coupling is HSE06's, less the 0.02 eV that the coupling takes from the gap in r²SCAN on this structure."]}, "run_times": {"this_property": ["HSE06 single point with band energies (13 atoms, 36 k-points, bands at 4 k-points): 20 s on 16 vCPUs (AMD EPYC).", "r²SCAN+SOC single point with band energies (13 atoms, 36 k-points, with a search for the band edges over many further k-points): 9 s on 16 vCPUs (AMD EPYC).", "Together these used 7.7 vCPU-minutes.", "Of these, the runs added for a study of the band edges with spin–orbit coupling (methods run: r²SCAN+SOC) used 2.4 vCPU-minutes.", "A calculation may also rest on runs that weren't added for it."]}}